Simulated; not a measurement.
{"film": "amorphous InGaZnO₄ of low density (5.53 g/cm³)", "defect": "one added H", "method": "Plane-wave PAW DFT in our DFT code, at the one k-point (¼, ¼, ¼) and at the film's own fixed lattice. r²SCAN found the structures, with the middle of a smooth cutoff at 330 eV in the searches and then at 540 eV. HSE06, DD-PBE0 and HISS are single points at those structures, at 510 eV. DD-PBE0 has 1/ε∞ = 0.292 of exact exchange, by the film's calculated ε∞, and HISS is a double range-separated hybrid. An even number of electrons was relaxed without spin, and then tested for a lower magnetic state in r²SCAN, but in the hybrids only at saddles with a narrow gap. \"HSE06, relaxed\" is no single point, but has each structure converged again in HSE06. At each charge DFT relaxed starting structures about the site, and for a full shell that stayed there a learned potential proposed more. The lowest form at the site was taken, which needn't be the lowest in the cell. Where hops were searched, it then settled, step by step, into any lower minimum that it reaches with its electrons kept, either over less than 0.2 eV or, if that minimum is no hop away, by a way no higher than its lowest hop. Values are for the settled form unless they say otherwise. H was searched throughout one sphere, of radius 3.5 Å about an O, so its forms lie at different places. At +1 it's a hydroxyl. At −1 it was searched as H⁻ on metal, and separately as a hydroxyl beside two electrons that metals trap within 4.2 Å of the H, and a level takes the lower of those in each method unless it says otherwise. That second search mostly began by drawing two metals together as the O between them made way. It had no learned potential, hops or settling, so how fast its form arises is unknown, and charge 0 wasn't started from it. A formation energy has the Fermi level at the conduction edge, counts O from ½O₂ and H from ½H₂ at rest, and has Kumagai and Oba's correction for a charge's images. A level (q/q′) is the Fermi level at which those charges tie. Levels are counted from the same method's conduction edge in the perfect cell, with its atoms at rest, so a negative one is in the gap and a positive one in the band. A hop moves an O or H by over 1.5 Å to another site, or changes what an H is bonded to. It keeps any trapped electrons at every minimum and saddle on its way, and in r²SCAN has a barrier back of at least 0.15 eV. Its barrier is r²SCAN's highest saddle over the start, with no zero-point energy or correction for images. Where it has several, those within 0.1 eV of that one were tested too, and some lower ones, as where its prefactor is large. Its rate adds the waiting time over any of them that lengthens the wait by a quarter or more in some method. An untested one may still be the slowest. A rate is along that one way, and counts no time in any minimum but the start. A hop's end may fall further. A single hop may be undone, so these aren't the activation energies of diffusion. Rates are from harmonic transition-state theory with quantum modes and no thermal expansion, times Skodje and Truhlar's tunnelling factor for a parabolic barrier. A prefactor is one saddle's rate divided by exp(−barrier/kT), so it includes the zero-point energy, which the barrier leaves out. Every method's rate has r²SCAN's prefactor, in which any other mode within 15 cm⁻¹ of zero counts as 15. A site that has no such form, as one that traps nothing, has no value. A hop is a site's lowest of its sort in r²SCAN, even where the defect would sooner ionise. A site has no value where none of that sort was converged, and may have none where its search suggests a lower one, so those that have one needn't be typical. Nor has it one in a method in which the hop is shallow, with a filled level at its start or a counted saddle over the conduction edge or within 0.3 eV of it. Two sites of a cell that give the same values, as where they lead to one form, count once. Each quantity is over the sites that have it in all the methods shown, and a method that lacks over a fifth of its sites isn't shown. Sites are grouped by the metals about the vacant site, the hydroxyl's O or the hydride, and for a level about the O that was taken out.", "film's_making": "The film is modelled by 8 cubic, periodic and stoichiometric cells of 168 atoms, with no surface and no hydrogen of their own. A learned potential cooled each from a melt, at 10 K/ps from 1,900 to 700 K, in a swollen box that it then released, which left it less dense, with wider voids. r²SCAN relaxed the cells to zero pressure, though a cube keeps a shear stress of about 1 GPa, and aged them: it put a vacancy (neutral, and +2) or a proton at each O, or a hydride beside each metal atom, relaxed, undid that and relaxed again, and kept any form that was over 0.04 eV lower with no O–O or metal–metal bond. A wider search can still find lower ones. A sputtered or ALD film isn't made so, and its structure may differ.", "known_errors": {"levels": "At 34 sites r²SCAN's search was repeated with twice the effort and another seed. Of their 60 forms, 49 kept their energy within 0.05 eV. Seven came out lower, by up to 0.4 eV (about 30% of r²SCAN's gap), and four higher, by up to 0.75. Forms in five compositions were relaxed again in cells eight times as large, in r²SCAN at the lower cutoff and with no new search. Some bare vacancies then gave their electrons to the band, and fell by 0.4 to 1.5 eV (30% of r²SCAN's gap or more), so the small cell can hold forms that a film wouldn't. They were all three neutral ones whose filled level lay within 0.3 eV of the conduction edge, three of 13 from there to 0.7, and seven of nine at +1 within 0.6, but none of 13 deeper forms. With electrons kept at the defect, 39 levels moved by 0.05 eV (root mean square; 4% of that gap), and 81 formation energies by 0.06, but 20 others, in which more than five atoms move over 0.5 Å, by 0.18 (15%). At the same structures, 16 r²SCAN levels differed in VASP by 0.04 eV, and 40 formation energies by 0.07 (root mean squares; 3 and 5% of the gap). From each method's conduction edge, 29 levels lay on average 0.57 eV higher in r²SCAN than in the RPA with G₀W₀'s edge, and 0.40 higher in HSE06 (19 and 14% of G₀W₀'s gap). DD-PBE0's and HISS's differed from the RPA's by 2 and 5% of it (root mean squares), though their gaps are 17% wider. Those tests were made before the hydroxyl was searched at −1. With about twice the starts its energy stayed within 0.05 eV at 17 of 24 sites, fell at six, by up to 0.3 eV (about 25% of r²SCAN's gap), and rose at one, by 0.4. A site then also starts from the whole cell's other minima, which lowered about one in eight, by a median of 0.3 eV and up to 1.2. Others may be missed by as much. In cells eight times as large, 20 forms with two electrons trapped beside one H were relaxed again too. Five of the nine whose filled level lay over r²SCAN's conduction edge or within 0.3 eV of it gave them to the band, but none of 11 deeper ones. With their electrons kept, their levels moved by 0.05 eV (root mean square; 3% of r²SCAN's gap). With the hydroxyl, 13 r²SCAN levels differed in VASP by 0.02 eV (2% of the gap), and 11 lay on average 0.57 eV over the RPA's, HSE06's 0.36 over, DD-PBE0's 0.04 under and HISS's 0.06 over (19, 12, 1 and 2% of G₀W₀'s gap). The correction for images puts its whole charge at the H, which by a model of two point charges lowers its level by about 0.02 eV.", "hops": "At 34 sites r²SCAN's search was repeated with twice the effort and another seed. Of their 50 lowest barriers, 37 stayed within 0.05 eV. The rest moved by a median of 24%, and three several-fold, mostly as the defect began in another form. At the full cutoff and with opposite finite differences, 12 hops' r²SCAN prefactors moved by 0.08 of a decade (root mean square; 20%), but the harmonic approximation itself wasn't tested. Converged again in cells eight times as large, in r²SCAN at the lower cutoff, 61 barriers moved by 0.10 eV (root mean square; 12% of their mean), and most where the defect rearranges the film widely. Nine more had saddles whose filled level lay over r²SCAN's conduction edge or within 0.3 eV of it, and at least four of those ionised. Even with their electrons kept at the defect, the nine fell by 25% on average (17% in HSE06 at those structures), and two by over 75%. At the same structures, 31 r²SCAN barriers differed in VASP by 0.05 eV (root mean square; 6%). Against the RPA at the same structures, 36 barriers of defects with H were on average 12% lower in r²SCAN, and 7 to 8% in HSE06 and DD-PBE0, while HISS's scattered by 12%. For 24 of bare vacancies, the root mean square difference was 5% in HSE06 and DD-PBE0, 10% in r²SCAN and 14% in HISS. "}, "lab_check": {"levels": "We found no measured thermodynamic level or formation energy of this defect in an amorphous film, so those and their trends with composition are unchecked. r²SCAN and HSE06 make H a shallow donor in crystalline ZnO, In₂O₃ and β-Ga₂O₃, as H or muonium is observed to be, while DD-PBE0 and HISS put its (+1/−1) level 0.3 eV under β-Ga₂O₃'s conduction edge. In dense amorphous InGaZnO₄ each method makes the lowest H⁺ stabler than the lowest H⁻ up to the conduction edge, in all eight cells, and in HSE06 no neutral atom was stable at any of 58 sites, as measured carriers and muons imply. A hydroxyl beside two trapped electrons, which was searched after that check, is stabler than the cell's lowest H⁺ at the edge in one of them in DD-PBE0 and HISS, and in none in r²SCAN or HSE06. With no bar set, H⁻'s filled level there (at the 50 or so sites where it stood out from the valence band) was on average 27% shallower in HSE06 than a measured state that grows with H but may be OH's, and 3 to 6% deeper in HISS and DD-PBE0. Five of hydrogen's harmonic wavenumbers in crystalline ZnO and In₂O₃ were 5.3% from measured ones in r²SCAN (root mean square, with the stretches' anharmonicity taken out), which just misses our bar of 5%. HSE06's gap of amorphous InGaZnO₄ is 21% under measured ones, and DD-PBE0's and HISS's are 8 to 9% over.", "hops": "We found no measurement of single hops in a film, or of H⁻'s, so only H⁺'s long-range diffusion was tested. For H⁺ in crystalline In₂O₃, HSE06's diffusivity at 450 °C was 6 times the measured one, within our bar of 30 times, but its activation energy was 44% (0.21 eV) too high, which misses our bar of 25%. In amorphous InGaZnO₄, HSE06's diffusivity (a geometric mean of eight cells) was off from four measured ones by a factor of 12 (from the logarithms' root mean square), within the bar of 30, being about 12 times too low at 100 °C and 19 times too high at 400. Its activation energy was 54% (0.44 eV) over the slope through those four, which misses the bar of 25%, and the other methods' were 46 to 68% over. The search was widened after the first comparison, in which HSE06 had a factor of 14 and 61%. The four are from one study, by way of a later paper's figure, of films rich in H whose ratio we took to be 1:1:1, and don't lie on one line: deuterium's slope up to 200 °C is 0.89 eV, and H's from 300 °C is 1.29. In crystalline ZnO, where we set no bar as measured slopes disagree, HSE06's diffusivity at 300 °C was about 85 times two measured ones, which traps may lower. Models of films' anneals and transistors' drift that were built on like calculations have missed their tests against measurements."}, "density_g/cm³": 5.53, "sites": "32 in 8 cells, each chosen at random, apart from its cell's others", "mean_gap_eV": {"r²SCAN": 1.37, "HSE06": 2.52, "DD-PBE0": 3.63, "HISS": 3.42, "HSE06, relaxed": 2.6}, "sites_that_trap_no_further_electrons_in_r²SCAN,_which_alone_searched_them": 0, "other_sites_by_their_stable_charge_at_the_conduction_edge,_before_any_hop": {"r²SCAN": {"+1": 32}, "HSE06": {"+1": 31, "−1": 1}, "DD-PBE0": {"+1": 18, "−1": 14}, "HISS": {"+1": 29, "−1": 3}, "HSE06, relaxed": {"+1": 28, "−1": 1}}, "sites_whose_lowest_way_out_found_in_r²SCAN_is_to_ionise,_by_charge": {"−1": 5}, "the level (+1/−1) from the conduction edge, in eV": {"sites": 29, "mean": {"r²SCAN": 0.66, "HSE06": 0.47, "DD-PBE0": 0.04, "HISS": 0.22, "HSE06, relaxed": 0.43}, "standard_deviation": {"r²SCAN": 0.18, "HSE06": 0.17, "DD-PBE0": 0.18, "HISS": 0.19, "HSE06, relaxed": 0.17}, "least": {"r²SCAN": 0.16, "HSE06": -0.08, "DD-PBE0": -0.54, "HISS": -0.41, "HSE06, relaxed": -0.1}, "most": {"r²SCAN": 0.98, "HSE06": 0.78, "DD-PBE0": 0.33, "HISS": 0.5, "HSE06, relaxed": 0.74}, "note": "At 11 of those 29 sites it rests on a form that is shallow in r²SCAN, with a filled level over the conduction edge or within 0.3 eV of it, and half or more of such forms ionised in a larger cell."}, "the level (+1/−1) from the conduction edge once each charge has made the most downhill of its lowest few hops, if any, in eV": {"sites": 28, "mean": {"r²SCAN": 0.68, "HSE06": 0.49, "DD-PBE0": 0.05, "HISS": 0.24, "HSE06, relaxed": 0.45}, "standard_deviation": {"r²SCAN": 0.17, "HSE06": 0.18, "DD-PBE0": 0.19, "HISS": 0.2, "HSE06, relaxed": 0.18}, "least": {"r²SCAN": 0.16, "HSE06": -0.08, "DD-PBE0": -0.54, "HISS": -0.41, "HSE06, relaxed": -0.1}, "most": {"r²SCAN": 0.98, "HSE06": 0.79, "DD-PBE0": 0.38, "HISS": 0.62, "HSE06, relaxed": 0.74}, "note": "At 11 of those 28 sites it rests on a form that is shallow in r²SCAN, with a filled level over the conduction edge or within 0.3 eV of it, and half or more of such forms ionised in a larger cell."}, "the formation energy at charge +1, in eV": {"sites": 31, "mean": {"r²SCAN": -0.82, "HSE06": -0.62, "DD-PBE0": -0.17, "HISS": -0.3, "HSE06, relaxed": -0.58}, "standard_deviation": {"r²SCAN": 0.24, "HSE06": 0.26, "DD-PBE0": 0.27, "HISS": 0.3, "HSE06, relaxed": 0.26}, "least": {"r²SCAN": -1.38, "HSE06": -1.26, "DD-PBE0": -0.83, "HISS": -1.04, "HSE06, relaxed": -1.23}, "most": {"r²SCAN": -0.36, "HSE06": -0.14, "DD-PBE0": 0.35, "HISS": 0.36, "HSE06, relaxed": -0.11}, "HSE06's_mean_by_the_metals": {"GaZn2": "-0.59 at 6 sites", "In2": "-0.68 at 5 sites", "In2Zn": "-0.60 at 4 sites", "In3": "-0.58 at 3 sites", "InGa": "-0.62 at 4 sites"}}, "the formation energy at charge −1, in eV": {"sites": 30, "mean": {"r²SCAN": 0.47, "HSE06": 0.28, "DD-PBE0": -0.14, "HISS": 0.1, "HSE06, relaxed": 0.24}, "standard_deviation": {"r²SCAN": 0.31, "HSE06": 0.33, "DD-PBE0": 0.34, "HISS": 0.37, "HSE06, relaxed": 0.32}, "least": {"r²SCAN": -0.22, "HSE06": -0.47, "DD-PBE0": -0.91, "HISS": -0.74, "HSE06, relaxed": -0.52}, "most": {"r²SCAN": 1.16, "HSE06": 1.05, "DD-PBE0": 0.62, "HISS": 0.75, "HSE06, relaxed": 1.01}, "note": "At 11 of those 30 sites it rests on a form that is shallow in r²SCAN, with a filled level over the conduction edge or within 0.3 eV of it, and half or more of such forms ionised in a larger cell."}, "the highest filled Kohn–Sham level with over 8% on H, where that is near or over the valence edge, at charge −1, from the conduction edge, in eV": {"sites": 24, "mean": {"r²SCAN": -1.11, "HSE06": -2.06, "DD-PBE0": -3.13, "HISS": -2.85, "HSE06, relaxed": -2.11}, "standard_deviation": {"r²SCAN": 0.21, "HSE06": 0.21, "DD-PBE0": 0.22, "HISS": 0.24, "HSE06, relaxed": 0.21}, "least": {"r²SCAN": -1.49, "HSE06": -2.36, "DD-PBE0": -3.43, "HISS": -3.19, "HSE06, relaxed": -2.37}, "most": {"r²SCAN": -0.65, "HSE06": -1.6, "DD-PBE0": -2.66, "HISS": -2.33, "HSE06, relaxed": -1.68}, "HSE06's_mean_by_the_metals": {"In2": "-2.17 at 4 sites", "InZn": "-2.00 at 5 sites", "Zn2": "-1.97 at 5 sites"}, "note": "It leaves out any site whose level is buried in the valence band in one of these methods, and so may be too shallow."}, "the trapped electrons' Kohn–Sham level, where it's the highest filled one, at charge −1, from the conduction edge, in eV": {"sites": 29, "mean": {"r²SCAN": -0.43, "HSE06": -1.01, "DD-PBE0": -1.96, "HISS": -1.49, "HSE06, relaxed": -1.11}, "standard_deviation": {"r²SCAN": 0.32, "HSE06": 0.42, "DD-PBE0": 0.46, "HISS": 0.51, "HSE06, relaxed": 0.35}, "least": {"r²SCAN": -1.01, "HSE06": -1.75, "DD-PBE0": -2.76, "HISS": -2.35, "HSE06, relaxed": -1.79}, "most": {"r²SCAN": 0.26, "HSE06": -0.05, "DD-PBE0": -0.85, "HISS": -0.22, "HSE06, relaxed": -0.45}, "note": "It leaves out any site whose level is buried in the valence band in one of these methods, and so may be too shallow. At 12 of those 29 sites it rests on a form that is shallow in r²SCAN, with a filled level over the conduction edge or within 0.3 eV of it, and half or more of such forms ionised in a larger cell."}, "the level (+1/−1) from the conduction edge with H⁻ alone at −1, in eV": {"sites": 31, "mean": {"r²SCAN": 0.89, "HSE06": 0.72, "DD-PBE0": 0.26, "HISS": 0.38, "HSE06, relaxed": 0.68}, "standard_deviation": {"r²SCAN": 0.18, "HSE06": 0.19, "DD-PBE0": 0.2, "HISS": 0.22, "HSE06, relaxed": 0.19}, "least": {"r²SCAN": 0.44, "HSE06": 0.24, "DD-PBE0": -0.22, "HISS": -0.12, "HSE06, relaxed": 0.21}, "most": {"r²SCAN": 1.17, "HSE06": 1.01, "DD-PBE0": 0.56, "HISS": 0.75, "HSE06, relaxed": 0.97}}, "the formation energy at charge −1 with H⁻ alone, in eV": {"sites": 31, "mean": {"r²SCAN": 0.97, "HSE06": 0.82, "DD-PBE0": 0.35, "HISS": 0.47, "HSE06, relaxed": 0.79}, "standard_deviation": {"r²SCAN": 0.32, "HSE06": 0.32, "DD-PBE0": 0.32, "HISS": 0.35, "HSE06, relaxed": 0.32}, "least": {"r²SCAN": 0.17, "HSE06": -0.04, "DD-PBE0": -0.53, "HISS": -0.48, "HSE06, relaxed": -0.09}, "most": {"r²SCAN": 1.45, "HSE06": 1.29, "DD-PBE0": 0.87, "HISS": 1.13, "HSE06, relaxed": 1.26}, "HSE06's_mean_by_the_metals": {"Ga": "0.95 at 3 sites", "GaZn": "0.88 at 3 sites", "In2": "0.75 at 6 sites", "InZn": "0.79 at 6 sites", "Zn2": "0.86 at 5 sites"}}, "the energy at charge −1 of the hydroxyl beside trapped electrons, over H⁻'s, in eV": {"sites": 30, "mean": {"r²SCAN": -0.49, "HSE06": -0.54, "DD-PBE0": -0.49, "HISS": -0.36, "HSE06, relaxed": -0.55}, "standard_deviation": {"r²SCAN": 0.3, "HSE06": 0.29, "DD-PBE0": 0.29, "HISS": 0.31, "HSE06, relaxed": 0.29}, "least": {"r²SCAN": -1.11, "HSE06": -0.97, "DD-PBE0": -0.91, "HISS": -0.97, "HSE06, relaxed": -1.0}, "most": {"r²SCAN": 0.11, "HSE06": -0.02, "DD-PBE0": 0.04, "HISS": 0.19, "HSE06, relaxed": -0.05}, "note": "At 12 of those 30 sites it rests on a form that is shallow in r²SCAN, with a filled level over the conduction edge or within 0.3 eV of it, and half or more of such forms ionised in a larger cell."}, "the barrier of the lowest hop found at charge +1 (the proton moves to another O), in eV": {"sites": 30, "mean": {"r²SCAN": 0.66, "HSE06": 0.68, "DD-PBE0": 0.69, "HISS": 0.74, "HSE06, relaxed": 0.68}, "standard_deviation": {"r²SCAN": 0.26, "HSE06": 0.25, "DD-PBE0": 0.25, "HISS": 0.26, "HSE06, relaxed": 0.25}, "least": {"r²SCAN": 0.24, "HSE06": 0.28, "DD-PBE0": 0.3, "HISS": 0.34, "HSE06, relaxed": 0.28}, "most": {"r²SCAN": 1.2, "HSE06": 1.21, "DD-PBE0": 1.17, "HISS": 1.16, "HSE06, relaxed": 1.2}, "HSE06's_mean_by_the_metals": {"GaZn2": "0.53 at 6 sites", "In2": "0.87 at 4 sites", "In2Zn": "0.79 at 4 sites", "In3": "0.64 at 3 sites", "InGa": "0.64 at 4 sites"}}, "log10 of the rate per second of the lowest hop found at charge +1 (the proton moves to another O), at 100 °C": {"sites": 30, "mean": {"r²SCAN": 5.0, "HSE06": 4.9, "DD-PBE0": 4.6, "HISS": 4.0, "HSE06, relaxed": 4.8}, "standard_deviation": {"r²SCAN": 4.0, "HSE06": 3.9, "DD-PBE0": 3.8, "HISS": 3.8, "HSE06, relaxed": 3.9}}, "log10 of the rate per second of the lowest hop found at charge +1 (the proton moves to another O), at 250 °C": {"sites": 30, "mean": {"r²SCAN": 7.3, "HSE06": 7.1, "DD-PBE0": 7.0, "HISS": 6.6, "HSE06, relaxed": 7.1}, "standard_deviation": {"r²SCAN": 2.9, "HSE06": 2.8, "DD-PBE0": 2.7, "HISS": 2.7, "HSE06, relaxed": 2.8}}, "log10 of the rate per second of the lowest hop found at charge +1 (the proton moves to another O), at 400 °C": {"sites": 30, "mean": {"r²SCAN": 8.5, "HSE06": 8.4, "DD-PBE0": 8.3, "HISS": 8.0, "HSE06, relaxed": 8.4}, "standard_deviation": {"r²SCAN": 2.3, "HSE06": 2.2, "DD-PBE0": 2.2, "HISS": 2.1, "HSE06, relaxed": 2.2}, "note": "At 2 of the 32 sites the hop is too fast for the theory in some method, and the mean takes its formula's rate all the same, up to kT/h."}, "the barrier of the lowest hop found at charge −1 (H moves among the metals), in eV": {"sites": 28, "mean": {"r²SCAN": 0.83, "HSE06": 0.86, "DD-PBE0": 0.88, "HISS": 0.94, "HSE06, relaxed": 0.86}, "standard_deviation": {"r²SCAN": 0.32, "HSE06": 0.33, "DD-PBE0": 0.35, "HISS": 0.4, "HSE06, relaxed": 0.33}, "least": {"r²SCAN": 0.23, "HSE06": 0.28, "DD-PBE0": 0.3, "HISS": 0.27, "HSE06, relaxed": 0.28}, "most": {"r²SCAN": 1.37, "HSE06": 1.49, "DD-PBE0": 1.54, "HISS": 1.76, "HSE06, relaxed": 1.49}, "HSE06's_mean_by_the_metals": {"Ga": "0.96 at 3 sites", "GaZn": "1.06 at 3 sites", "In2": "0.96 at 6 sites", "InZn": "0.79 at 5 sites", "Zn2": "0.83 at 4 sites"}, "note": "In r²SCAN the defect would probably ionise first at 4 of them."}, "log10 of the rate per second of the lowest hop found at charge −1 (H moves among the metals), at 100 °C": {"sites": 28, "mean": {"r²SCAN": 2.0, "HSE06": 1.6, "DD-PBE0": 1.4, "HISS": 0.5, "HSE06, relaxed": 1.6}, "standard_deviation": {"r²SCAN": 4.2, "HSE06": 4.3, "DD-PBE0": 4.5, "HISS": 5.1, "HSE06, relaxed": 4.3}}, "log10 of the rate per second of the lowest hop found at charge −1 (H moves among the metals), at 250 °C": {"sites": 28, "mean": {"r²SCAN": 5.1, "HSE06": 4.9, "DD-PBE0": 4.7, "HISS": 4.1, "HSE06, relaxed": 4.9}, "standard_deviation": {"r²SCAN": 3.0, "HSE06": 3.1, "DD-PBE0": 3.2, "HISS": 3.6, "HSE06, relaxed": 3.1}}, "log10 of the rate per second of the lowest hop found at charge −1 (H moves among the metals), at 400 °C": {"sites": 28, "mean": {"r²SCAN": 6.9, "HSE06": 6.7, "DD-PBE0": 6.6, "HISS": 6.0, "HSE06, relaxed": 6.7}, "standard_deviation": {"r²SCAN": 2.3, "HSE06": 2.4, "DD-PBE0": 2.4, "HISS": 2.8, "HSE06, relaxed": 2.4}}, "the barrier of the lowest hop found at charge −1 (from H on metal to a hydroxyl), in eV": {"sites": 12, "mean": {"HSE06": 1.16, "DD-PBE0": 1.24, "HISS": 1.42, "HSE06, relaxed": 1.16}, "standard_deviation": {"HSE06": 0.37, "DD-PBE0": 0.37, "HISS": 0.37, "HSE06, relaxed": 0.36}, "least": {"HSE06": 0.6, "DD-PBE0": 0.69, "HISS": 0.9, "HSE06, relaxed": 0.62}, "most": {"HSE06": 1.96, "DD-PBE0": 2.03, "HISS": 2.2, "HSE06, relaxed": 1.95}, "HSE06's_mean_by_the_metals": {"In2": "1.06 at 3 sites", "InZn": "1.04 at 3 sites"}, "note": "In r²SCAN the defect would probably ionise first at 2 of them, and the hop is shallow at 4 of them, where a larger cell would probably lower its barrier."}, "log10 of the rate per second of the lowest hop found at charge −1 (from H on metal to a hydroxyl), at 100 °C": {"sites": 12, "mean": {"HSE06": -1.1, "DD-PBE0": -2.1, "HISS": -4.6, "HSE06, relaxed": -1.1}, "standard_deviation": {"HSE06": 4.9, "DD-PBE0": 4.9, "HISS": 4.8, "HSE06, relaxed": 4.8}}, "log10 of the rate per second of the lowest hop found at charge −1 (from H on metal to a hydroxyl), at 250 °C": {"sites": 12, "mean": {"HSE06": 3.0, "DD-PBE0": 2.3, "HISS": 0.5, "HSE06, relaxed": 3.0}, "standard_deviation": {"HSE06": 3.5, "DD-PBE0": 3.5, "HISS": 3.4, "HSE06, relaxed": 3.5}}, "log10 of the rate per second of the lowest hop found at charge −1 (from H on metal to a hydroxyl), at 400 °C": {"sites": 12, "mean": {"HSE06": 5.3, "DD-PBE0": 4.7, "HISS": 3.3, "HSE06, relaxed": 5.3}, "standard_deviation": {"HSE06": 2.7, "DD-PBE0": 2.7, "HISS": 2.7, "HSE06, relaxed": 2.7}}}